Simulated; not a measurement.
{"formula": "HfO2", "space_group": "P2_1/c", "property": "point defect", "of": {"defect": "C on Hf's site"}, "method": {"name": "r²SCAN supercell at one k-point, searched from several starting structures in PBEsol, relaxed in VASP, given its energies by single points in our DFT code, corrected for its size, and set against HSE06's band edges, with VASP's changes of energy in a larger supercell of 144 atoms", "program": "VASP 6.6.1 for the supercells' structures, with our DFT code for their energies, our DFT code for the band edges and the permittivity, and pydefect 0.10.1 for the correction", "known_error": "This sort of defect wasn't checked systematically, but donors' levels deeper than 0.1 eV were 0.4 eV from measured ones on average, and anion vacancies' 0.6 eV, and localised holes were up to 0.8 eV too deep; formation energies were 0.5 eV off for Schottky and Frenkel pairs, nearly all in halides, and a like calculation of neutral oxygen vacancies was 0.8 eV off; those tests had no larger supercell. All those tests but the oxygen vacancies' had VASP's energies for the supercells, and not our DFT code's. The cells weren't relaxed again in our DFT code, which would usually change the energies only slightly. A capture's relaxation and emission peak are more sensitive to that."}, "notes": ["Charges from +4 to −4 were calculated, in a supercell of 72 atoms whose images lie 9.5 Å apart. There, at one mean-value k-point, away from Γ, VASP relaxed 101 defect structures with PBEsol, and then, with r²SCAN, the best at each charge that the defect held. A relaxation stops, often at its first step in the second functional, once it is predicted to gain under 4 meV more in the first or 8 meV in the second, and that gain is counted. One that runs out of steps may have up to 50 meV left. The size correction (after Kumagai and Oba) uses a static permittivity of 15 to 20 by axis.", "The remaining notes are on the crystal's structure and ground state.", "The gap in r²SCAN is typically 20 to 30% too narrow, by our tests."], "caution": "Some of these results are doubtful; see the notes after them.", "structure": {"cell": {"a": 5.115, "b": 5.181, "c": 5.296, "beta": 99.48}, "sites": [["Hf", "4e", 0.2238, 0.0419, 0.2918], ["O", "4e", 0.0519, 0.7424, 0.5216], ["O", "4e", 0.4302, 0.1667, 0.6556]], "relaxed_in": "r²SCAN", "starting_structure": "a measured one from the Crystallography Open Database"}, "values": {"host_band_gap_eV": 5.69, "stable_charges": null, "transition_levels": [{"charges": "+3/+2", "above_valence_band_eV": null, "below_conduction_band_eV": null}, {"charges": "+2/+1", "above_valence_band_eV": null, "below_conduction_band_eV": null}, {"charges": "+1/0", "above_valence_band_eV": 0.99, "below_conduction_band_eV": 4.7, "kind": "hole localised at the defect"}, {"charges": "0/-2", "above_valence_band_eV": 4.22, "below_conduction_band_eV": 1.46}, {"charges": "-2/-4", "above_valence_band_eV": 4.82, "below_conduction_band_eV": 0.87}], "formation_energy_with_fermi_level_at_valence_band_top_eV": {"+4": 1.53, "+3": 0.74, "+2": null, "+1": 1.19, "0": 2.18, "-1": 6.55, "-2": 10.62, "-3": 15.51, "-4": 20.26}, "formation_energy_with_fermi_level_in_mid_gap_eV": 2.18, "growth_for_these_energies": {"favours_the_defect": "most", "chemical_potentials_from_elements_at_0_K_eV": {"C": -1.89, "Hf": -9.21}, "in_equilibrium_with": ["solid CO₂ from the Materials Project"]}, "unpaired_electrons": {"+3": 1, "+2": 0, "+1": 1, "0": 0, "-2": 0, "-4": 0}, "capture_of_a_carrier": {"charge_before": -2, "captures": "hole", "zero_phonon_line_eV": 4.07, "relaxation_energy_eV": null, "mean_phonon_energy_meV": null, "huang_rhys_factor": null, "classical_barrier_to_nonradiative_capture_eV": null, "emission_peak_if_radiative_eV": null, "emission_width_at_300_K_eV": null}}, "ground_state": {"method": "r²SCAN", "program": "our DFT code", "energy_above_hull_meV_per_atom": 0, "magnetic_order": "none"}, "notes_on_the_results": {"notes": ["Aligned by the mean electrostatic potential, HSE06's valence-band top lies 0.69 eV below r²SCAN's, and its conduction-band bottom 0.45 eV above r²SCAN's, whose gap is 4.55 eV with the supercell's settings. These values leave out spin–orbit coupling, which hardly changes the ground state's gap. Unless it is said below, a deep level stays put while those edges move, so its depth changes by that edge's shift.", "The formation energies and levels are from single points in our DFT code with r²SCAN, at the same k-point, on the structures that VASP relaxed: the perfect cell's and the defect's at charges of +4, +3, +2, +1, 0, −1, −2, −3 and −4, and also as the trapped hole distorts it. The elements' energies are our DFT code's too, as the chemical potentials are. The structures, the spins, the orbitals that decide which states count, the changes in the larger supercell and the relaxation that follows a capture are VASP's. So are r²SCAN's own gap and band edges above, and the energy by which the perfect crystal traps a carrier, which therefore compares only roughly with the energies here.", "With r²SCAN, VASP also relaxed the states that are stable or nearly so in a larger supercell, of 144 atoms whose images lie 12.4 Å apart, and corrected them likewise. That changed their energies by +0.23 eV at +3, +0.12 eV at +2, +0.05 eV at +1 with the hole trapped, +0.07 eV at 0, +0.07 eV at −1, +0.05 eV at −2, +0.05 eV at −3 and 0.00 eV at −4. The results include those changes, while the structures, the relaxation that follows a capture and any other state's energy are the first cell's. Counting from the valence-band top, the first cell alone gave (+3/+1) unsettled at 0.31 eV; (+1/0) at 0.97 eV; (0/−2) at 4.23 eV; (−2/−4) at 4.84 eV.", "The charges' crossing (+3/0) lies 0.48 eV above the valence-band top. At the level (+1/0) the hole is localised on a pair of O that were 2.45 Å apart. Its energy is taken from the orbital that it empties, in the distorted cell with that orbital filled, since r²SCAN would spread it out, and moves with the valence-band top from r²SCAN to HSE06. The level (0/−2) takes more than one electron at once (negative U), and there the charge −1 lies 0.15 eV higher. The level (−2/−4) takes more than one electron at once, but there the charge −3 lies 0.07 eV higher, so near that a negative U isn't shown.", "At a charge of 0, it has 3 O at 1.28 to 1.32 Å, where Hf had 7 O at 2.04 to 2.25 Å (of which 4 O are now 3.15 to 3.37 Å away), and lies 1.3 Å off the site. At a charge of −2, it has 2 O at 1.30 Å, where Hf had 7 O at 2.04 to 2.25 Å (of which 5 O are now 2.57 to 4.06 Å away), and lies 1.8 Å off the site. At a charge of +3, with one unpaired electron and 81% of the atoms' spin on two O, it has 3 O at 1.28 to 1.32 Å, where Hf had 7 O at 2.04 to 2.25 Å (of which 4 O are now 2.66 to 3.34 Å away), and lies 1.3 Å off the site, and one O atom has moved 1.2 Å off its site, and two O have formed a bond of 1.38 Å. At a charge of −4, it has 2 O at 1.46 Å, where Hf had 7 O at 2.04 to 2.25 Å (of which 5 O are now 2.94 to 4.51 Å away), and lies 2.3 Å off the site. At a charge of +1 the defect has the localised hole. It is shared by two O, which close from 2.45 to 2.22 Å and hold 56% and 25% of its orbital.", "At a charge of +4 it or the atoms near it can rearrange, but the best such structure that was found misses being stable by 0.79 eV where it comes nearest: it has 3 O at 1.26 to 1.34 Å, where Hf had 7 O at 2.04 to 2.25 Å (of which 4 O are now 2.95 to 4.00 Å away), and lies 1.2 Å off the site, and 2 O atoms have moved 1.1 Å away from the defect's site, and two O have formed a bond of 1.48 Å.", "At a charge of −2 the defect can capture a hole from the valence-band top, which frees 4.07 eV. The energy that the atoms then give to phonons is uncertain, since before they move the captured carrier may lie partly in a band, so it isn't given, and nor is what follows from it. Any error in HSE06's gap passes into these energies. This capture is at the level (−1/−2), 4.07 eV above the valence-band top and 1.62 eV below the conduction-band bottom. That isn't among the levels above, since the state at a charge of −1 misses being stable by 0.15 eV where it comes nearest. In that state, with one unpaired electron and 64% of the atoms' spin on one C, it has 3 O at 1.37 to 1.41 Å, where Hf had 7 O at 2.04 to 2.25 Å (of which 4 O are now 3.00 to 3.16 Å away), and lies 1.0 Å off the site. The hole is taken from its band's edge, though by this method it first traps itself in this crystal, by 0.40 eV, which would lower the zero-phonon line by as much.", "Where this defect's charge is +4, +3 or +2, an atom has left its site, or a carrier lies some way off, so the defect has no clear centre. The size correction's point charge is then put at whichever of several places, among the defect's parts, makes the correction largest. One point charge describes so extended a defect only roughly, so those energies and their levels are less sure.", "The closed shell at a charge of +2 came out unstable beside a stable open one, from whose structure it wasn't started. So a lower form or spin of it may have been missed, and its energy and levels aren't settled. By this method a hole also traps itself in the perfect crystal, by 0.40 eV, so no more than the rest of its depth binds it to the defect.", "These numbers aren't settled, and are only for information. The charges that came out stable are +3, +1, 0, −2 and −4. With the Fermi level at the valence-band top, the formation energy came out at 1.15 eV at a charge of +2. Counted from the valence-band top, the runs put the level (+3/+1) at 0.23 eV.", "O₂ is taken as no richer than at 1000 K and 1 bar, and all else is at 0 K. With the Fermi level less than 0.62 eV below the conduction-band bottom its energy is below zero, so it would form until it had pushed the Fermi level back.", "The size correction reaches 2.3 eV in the first supercell, so the energy at a charge of −4 is less sure. Its structure at a charge of +2 isn't described here, and may differ by bonds that are broken or made. At a charge of −4 it has moved so far that it is really an interstitial beside a vacancy. An electron that might trap itself beside it wasn't sought. Only the nearest neighbours are listed, so longer bonds may be left out. HSE06 often makes so wide a gap too narrow, by a few tenths of an eV or, in the widest, by over 2 eV, so levels may lie further from one edge or both than is given, and one just inside the true gap may be missed. The edges' error also passes into the formation energies of charged states, and of those with a shallow or localised carrier."]}, "run_times": {"this_property": ["Our DFT code, r²SCAN single point, 12 runs: from 15 s (12 atoms, 72 k-points) to 63 s (72 atoms, 1 k-point, charged cell) on 4 vCPUs (Intel Xeon), summing to 7.8 min.", "Our DFT code, HSE06 single point with band energies (12 atoms, 40 k-points, bands at 5 k-points): 63 s on 16 vCPUs (Intel Xeon).", "Our DFT code, r²SCAN single point with band energies, 2 runs (12 atoms, 126 k-points): 9 s (bands at 16 k-points) and 15 s (bands at 4 k-points) on 4 vCPUs (Intel Xeon).", "Our DFT code, r²SCAN DFPT Γ-point phonons, permittivity and Born charges with their ground state (12 atoms, 72 k-points, further k-points of its own for the field's response): 29 s on 16 vCPUs (Intel Xeon).", "pydefect, finite-size charge corrections, 121 runs: 1 to 4 s each on 4 vCPUs, summing to 5.2 min.", "Its runs, timed or not, include those on the perfect crystal, and any on an element, but not those behind its hull of competing phases."]}}